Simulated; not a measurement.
{"formula": "Ca2Cu3Zn4", "space_group": "Fmmm", "property": "Bader charges", "method": {"name": "r²SCAN, with Bader's analysis of the density", "program": "our DFT code", "known_error": "In our tests on over 100 crystals, our DFT code's and VASP's mean charges of an element differed by 0.01 e in the median, and by about 0.3 e at most, in perchlorates, where our DFT code's match a calculation with all the electrons."}, "notes": ["Sites are numbered by element in the order of the structure's list, and are given only where an element's atoms differ by 0.05 e or more.", "A Bader charge is not an oxidation state: in a salt it's usually smaller, and in an alloy it also counts how the atoms share the space.", "Our own script averages the atoms' charges, and gives any maximum of the density on a bond between two like atoms of a non-metal or metalloid to those atoms.", "Electrons between the atoms, as in an electride, count as an atom's unless the density has a maximum there."], "structure": {"cell": {"a": 5.093, "b": 9.103, "c": 13.107}, "sites": [["Ca", "8i", 0, 0, 0.3663], ["Cu", "4a", 0, 0, 0], ["Cu", "8e", 0.25, 0.25, 0], ["Zn", "16m", 0, 0.1708, 0.1608]], "relaxed_in": "r²SCAN", "starting_structure": "a calculated one from the Alexandria database"}, "values": {"mean_charges_e": {"Ca": 1.33, "Cu": -0.43, "Zn": -0.34}, "charges_of_unlike_sites_e": {"Cu1": -0.39, "Cu2": -0.45}, "mean_basin_volumes_Å3": {"Ca": 13.3, "Cu": 16.2, "Zn": 19.1}}, "ground_state": {"method": "r²SCAN", "program": "our DFT code", "energy_above_hull_meV_per_atom": 72, "magnetic_order": "none"}, "run_times": {"this_property": ["Our DFT code, r²SCAN single point with Bader charges (9 atoms, 675 k-points): 40 s on 4 vCPUs (AMD EPYC)."]}}